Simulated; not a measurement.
{"formula": "ZnSO4", "space_group": "Cmcm", "property": "effective masses", "method": {"name": "r²SCAN without spin–orbit coupling or phonons, as the bare bands' conductivity masses, averaged over each edge's carriers at 300 K", "program": "The DFT code and BoltzTraP2 26.3.1", "known_error": "In our tests against HSE06 with spin–orbit coupling, r²SCAN's mean masses were 8% off for the electrons of 12 semiconductors and 13% off for the holes of nine, which were mostly too light."}, "notes": ["A carrier's mass is the harmonic mean over directions.", "The distance to the next band is the least at one k-point, among the states within 0.1 eV of the edge.", "Coordinates of k are in the reciprocal axes of the conventional cell.", "The remaining notes are on the crystal's structure and ground state.", "The gap in r²SCAN is typically 20 to 30% too narrow, by our tests."], "values": {"electron_mass_mₑ": 0.44, "electron_masses_by_direction_mₑ": {"along a": 0.39, "along b": 0.45, "along c": 0.5}, "electron_density_of_states_mass_mₑ": 0.44, "effective_density_of_conduction_states_at_300_K_per_cm3": 7.3e+18, "conduction_bottom_at": "Γ", "distance_to_the_next_conduction_band_eV": 3.01, "hole_mass_mₑ": 1.9, "hole_masses_by_direction_mₑ": {"along c": 1.8, "along b": 1.9, "along a": 2.0}, "hole_density_of_states_mass_mₑ": 1.9, "effective_density_of_valence_states_at_300_K_per_cm3": 6.8e+19, "valence_top_at": "zone-boundary point k = (0, 1, 0)", "distance_to_the_next_valence_band_eV": 0.0}, "structure": {"cell": {"a": 5.22, "b": 7.867, "c": 6.483}, "sites": [["Zn", "4a", 0, 0, 0], ["S", "4c", 0, 0.3501, 0.25], ["O", "8f", 0, 0.2488, 0.0612], ["O", "8g", 0.2328, 0.4621, 0.25]], "relaxed_in": "r²SCAN", "starting_structure": "a calculated one from the Alexandria database"}, "ground_state": {"method": "r²SCAN", "program": "dft", "energy_above_hull_meV_per_atom": 0, "magnetic_order": "none"}, "run_times": {"this_property": ["r²SCAN single point with band energies, 2 runs (12 atoms, 72 k-points): 10 s (bands at 78 k-points) and 10 s (bands at 69 k-points) on 4 vCPUs (AMD EPYC).", "r²SCAN single point with band energies, 4 runs (12 atoms, 72 k-points): from 7 s (bands at 223 k-points) to 13 s (bands at 320 k-points) on 16 vCPUs, summing to 35 s.", "BoltzTraP2, band interpolation and Boltzmann transport (12 atoms, 3 bands, 573 irreducible k-points): 25 s on 4 vCPUs (AMD EPYC).", "Together these used 12 vCPU-minutes."]}}